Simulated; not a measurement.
{"formula": "CuCo2O4", "space_group": "R3m", "property": "relaxed structure and formation energy", "method": {"name": "r²SCAN+U (U = 2.3 eV on Co)", "program": "dft", "known_error": "On oxides and halides with a U in our tests, it missed measured formation enthalpies by 0.03 eV per atom and volumes by 1% on average. Its competing phases and elements may have used any of our builds. Put on one zero, their energies agreed within 0.13 meV per atom in nine of ten, but about one magnetic run in fifty ended in another state."}, "notes": ["A learned potential took the relaxation's first steps, and DFT finished it. No distortion of lower symmetry was looked for, except any that an order of spins or orbitals brings, so the crystal may be unstable against one.", "The hull is built from a list of measured and predicted phases of these elements, in the same method. Most of those were relaxed by a learned potential and then loosely by DFT, which in a few left the potential's cell as it was.", "The energies of the metals with a U, and of O₂, F₂ and Cl₂, each have a shift that is fitted to measured formation enthalpies.", "A label such as Cu1 counts that element's sites, in the structure's order.", "The formation energy is relative to fcc Cu, Co's fitted energy and O₂'s fitted energy.", "The relaxed crystal is itself among the listed phases, one from the Materials Project.", "r²SCAN binds monovalent Cu in oxides too weakly against divalent Cu and the metal, by about 0.1 eV for each Cu atom in our test against measurement. So it makes Cu₂O unstable against CuO and Cu, though the real one is stable.", "r²SCAN+U can choose the wrong magnetic order, or give one to a crystal that really has none."], "caution": "Some of these results are doubtful; see the notes after them.", "structure": {"cell": {"a": 5.699, "c": 14.201}, "sites": [["Cu", "3a", 0, 0, 0], ["Cu", "3a", 0, 0, 0.3762], ["Co", "3a", 0, 0, 0.6261], ["Co", "9b", 0.167, 0.833, 0.8335], ["O", "3a", 0, 0, 0.2363], ["O", "3a", 0, 0, 0.7639], ["O", "9b", 0.1509, 0.8491, 0.0906], ["O", "9b", 0.1823, 0.8177, 0.576]], "relaxed_in": "r²SCAN+U (U = 2.3 eV on Co)", "before_relaxation": {"source": "a calculated one from the Alexandria database", "space_group": "R3m", "cell": {"a": 5.748, "c": 14.328}, "sites": [["Cu", "3a", 0, 0, 0], ["Cu", "3a", 0, 0, 0.3747], ["Co", "3a", 0, 0, 0.6246], ["Co", "9b", 0.1672, 0.8328, 0.8325], ["O", "3a", 0, 0, 0.2352], ["O", "3a", 0, 0, 0.7625], ["O", "9b", 0.1509, 0.8491, 0.0901], ["O", "9b", 0.1816, 0.8184, 0.5747]]}}, "values": {"formation_energy_eV_per_atom": -1.1, "energy_above_hull_meV_per_atom": 23, "band_gap_eV": 0.0, "states_at_fermi_level_per_eV_per_atom": 0.28, "unenhanced_sommerfeld_coefficient_mJ_per_K2_per_mol_of_atoms": 0.66, "density_g_per_cm3": 6.12, "volume_Å3_per_atom": 9.51, "magnetic_order": "antiferromagnetic", "kind_of_order_is_decided_in_this_method": true, "net_moment_μB_per_formula_unit": 0.0, "dimensions_of_bonding": 3, "is_polar": true, "nearest_neighbours_Å": {"Co–O": 1.91, "Cu–O": 1.92}, "neighbours": {"Cu1": "6 O at 1.97 Å [CuO₆ octahedron, angles 82 to 98°]", "Cu2": "4 O (3 at 1.92 and 1 at 1.99 Å) [CuO₄ tetrahedron]", "Co1": "4 O (3 at 1.94 and 1 at 1.96 Å) [CoO₄ tetrahedron]", "Co2": "6 O (5 at 1.91 and 1 at 1.92 Å) [CoO₆ octahedron, angles 83 to 97°]", "O1 and O4": "3 Co at 1.91 to 1.94 Å and 1 Cu at 1.97 to 1.99 Å", "O2": "4 Co (3 at 1.92 and 1 at 1.96 Å)", "O3": "2 Co at 1.91 Å and 2 Cu at 1.92 and 1.97 Å"}, "shortest_distances_of_other_pairs_Å": {"Co–Co": 2.84, "Cu–Co": 2.88, "Cu–Cu": 3.35}, "lowest_mixture_of_other_formulas": [{"formula": "Co3O4", "space_group": "Fd-3m", "share_of_atoms": 0.667, "formation_energy_eV_per_atom": -1.309, "structure_is_from": "the Materials Project"}, {"formula": "Cu3O4", "space_group": "P2_1/c", "share_of_atoms": 0.333, "formation_energy_eV_per_atom": -0.753, "structure_is_by_analogy": true}], "energy_above_that_mixture_meV_per_atom": 23}, "measured": ["Measured on CuCo2O4 (spinel, Fd-3m): optical gap 1.38 eV (powder, direct transition, 32 nm crystallites, diffuse reflectance)."], "notes_on_the_results": {"notes": ["One compound that might be among its lowest competing phases, Cu₅Co₁₉O₃₂ (structure by analogy, space group R3m, with 56 atoms in its primitive cell), went uncalculated, so the energy above the hull may be too low.", "The states at the Fermi level are averaged over about 0.1 eV. Its bands overlap so little that this average may be what gives it most of them, so they and the Sommerfeld coefficient are only rough.", "Through its 6 O, Cu1 shares edges with 6 Co, and corners with 3 Cu (Cu–O–Cu 119°) and 3 Co. Through its 4 O, Cu2 shares corners with 3 Cu (Cu–O–Cu 119°) and 9 Co. Through its 4 O, Co1 shares corners with 3 Cu and 9 Co (Co–O–Co 121 to 122°). Through its 6 O, Co2 shares edges with 2 Cu and 4 Co, and corners with 3 Cu and 3 Co (Co–O–Co 121 to 122°).", "Another structure of this formula, one from the Materials Project in space group I4_1/amd, lies 5 meV per atom below the crystal, which counts as a tie, and its volume is about 3% smaller.", "The Cu ions lie on a symmetry axis and, by a rough count from the net moment, may have their d level partly filled. Uniform strains that split it led to no clearly lower state, but no run started from a Jahn–Teller distortion that alternates from ion to ion. So r²SCAN+U could have missed a gap that needs such a distortion, or an order of the orbitals or charges.", "Occupations of the d shells' natural orbitals, out of 1 for each spin, with U = 2.3 eV on Co: Co1, majority 0.99 × 3, 0.98 × 2 and minority 0.98 × 2, 0.11 × 3; Co2, majority 0.99 × 2, 0.97, 0.35, 0.33 and minority 0.99 × 3, 0.33 × 2.", "The electrons with a U may settle in several states, and this is the lowest that a search found in this cell.", "It has no gap, as the valence and conduction bands overlap, by at least 0.11 eV.", "The crystal comes out as a metal with its U, which suits insulators: a U favours moments, and an order of charges or orbitals that would open a gap can be missed."]}, "run_times": {"relaxation_and_ground_state": ["The learned potential PET-OMat, first guess at the structure, which DFT may not use (14 atoms): 9 s on 4 vCPUs (AMD EPYC).", "r²SCAN+U single point, 12 runs (spin-polarised): from 34 s to 7.5 min (both of those: 14 atoms, 5×5×5 k-mesh, light settings) on 4 vCPUs (AMD EPYC), summing to 24 min.", "r²SCAN+U search for the lowest filling of the orbitals, 3 runs (spin-polarised, light settings): from 35 s (28 atoms, 16 k-points) to 2.9 min (14 atoms, 25 k-points) on 4 vCPUs (AMD EPYC), summing to 5.8 min.", "r²SCAN+U single point, 34 runs: from 13 s (14 atoms, 5×5×5 k-mesh, light settings) to 2.9 min (14 atoms, 4×4×4 k-mesh, spin-polarised) on 4 vCPUs (AMD EPYC), summing to 23 min.", "r²SCAN+U single point, 7 runs (spin-polarised): from 17 s (28 atoms, 49 k-points, light settings) to 67 s (28 atoms, 392 k-points) on 16 vCPUs (AMD EPYC), summing to 3.6 min.", "r²SCAN+U relaxation, 9 runs (spin-polarised): from 21 s (14 atoms, 7×7×7 k-mesh, 5 steps) to 8.9 min (14 atoms, 7×7×7 k-mesh, 19 steps) on 16 vCPUs (AMD EPYC), summing to 22 min.", "r²SCAN+U relaxation (28 atoms, 196 k-points, spin-polarised, 4 steps): 5.9 min on 16 vCPUs (AMD EPYC).", "r²SCAN+U single point with band energies, 3 runs (28 atoms, 392 k-points, spin-polarised): from 44 s (bands at 25 k-points) to 2.5 min (bands at 301 k-points) on 16 vCPUs (AMD EPYC), summing to 4.5 min.", "Together these used 13 vCPU-hours."]}}